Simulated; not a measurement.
{"formula": "Zn3Fe2O7", "space_group": "Cmc2_1", "property": "band gap and magnetic moments under pressure", "method": {"name": "r²SCAN+U (U = 2.5 eV on Fe), from cells of slightly less and more volume with the shape and atoms relaxed, at 0 K", "program": "dft", "known_error": "In our tests of r²SCAN on nine mostly stiff crystals without moments, the gap's dE/d ln V was on average 1.0 eV from the measured one and its dE/dP 7 meV per GPa, though a soft crystal's error per GPa can be many times that, and those tests say nothing of a magnet's slopes."}, "notes": ["The remaining notes are on the crystal's structure and ground state.", "In our tests on oxides, the gap in r²SCAN with a U missed measured ones by 0.5 eV on average, and was about as often too wide as too narrow.", "r²SCAN+U can choose the wrong magnetic order, or give one to a crystal that really has none."], "caution": "Some of these results are doubtful; see the notes after them.", "values": {"gap_slope_with_pressure_meV_per_GPa": -0.8, "gap_slope_with_log_volume_eV": 0.14, "least_direct_gap_slope_with_log_volume_eV": 0.02, "log_moment_slope_with_log_volume": 0.33, "hydrostatic_bulk_modulus_GPa": 171}, "structure": {"cell": {"a": 17.679, "b": 5.248, "c": 5.121}, "sites": [["Zn", "4a", 0, 0.2261, 0], ["Zn", "8b", 0.196, 0.2685, 0.0718], ["Fe", "8b", 0.1035, 0.2579, 0.526], ["O", "4a", 0, 0.1449, 0.61], ["O", "8b", 0.0784, 0.4045, 0.2083], ["O", "8b", 0.1331, 0.0774, 0.816], ["O", "8b", 0.2044, 0.3621, 0.4588]], "relaxed_in": "r²SCAN+U (U = 2.5 eV on Fe)", "starting_structure": "a calculated one from the Alexandria database"}, "ground_state": {"method": "r²SCAN+U", "program": "dft", "energy_above_hull_meV_per_atom": 116, "band_gap_eV": 0.66, "magnetic_order": "antiferromagnetic"}, "notes_on_the_results": {"notes": ["With 2% less and more volume (steps of 0.02 in ln V), and the shape and atoms relaxed, in the same magnetic order, the pressure changes by +3.59 and −3.24 GPa, which is a bulk modulus of 171 GPa. Each 1% of volume changes a by 0.29%, b by 0.48% and c by 0.23%.", "The r²SCAN+U gap changes by −5 meV when squeezed and by +1 meV when stretched, so dE/d ln V is 0.14 eV and dE/dP is −0.8 meV per GPa. The two sides differ, so that slope is rough.", "The least direct gap changes by −1 meV when squeezed and by 0 meV when stretched, so its dE/d ln V is 0.02 eV and its dE/dP is −0.1 meV per GPa.", "The integral of the spin density's size, which is 0.69 μB per atom, changes by −0.69% when squeezed and by +0.64% when stretched, so d ln m/d ln V is 0.33.", "A slope of under 1 eV in the volume is within the method's error, so even its sign is unsure."]}, "run_times": {"this_property": ["r²SCAN+U relaxation in a fixed cell, 7 runs (48 atoms, 96 k-points, spin-polarised): from 70 s (4 steps) to 5.5 min (6 steps) on 16 vCPUs, summing to 19 min.", "r²SCAN+U single point with band energies, 3 runs (48 atoms, 96 k-points, bands at 36 k-points, spin-polarised): 69 s to 3.6 min each on 16 vCPUs, summing to 7.8 min.", "Together these used 7.2 vCPU-hours."]}}